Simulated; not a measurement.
{"formula": "CsNiIrBr6", "space_group": "P312", "property": "refractive index and optical absorption", "method": {"name": "r²SCAN+U+rVV10 by independent particles, moved to HSE06's gap, without excitons, local fields, phonons or spin–orbit coupling", "program": "dft", "known_error": "We have no test on magnets, and in our tests on 54 other crystals with direct gaps over 1.2 eV, it missed the refractive index measured below the gap by 3% on average."}, "notes": ["In a magnet one shift for all transitions is crude, and those within an ion's own shell, which colour many such crystals, are missing. If p, d or f levels of Ir form a band edge, spin–orbit coupling mixes them, which can brighten a weak or forbidden transition, though not one that parity forbids.", "Spin–orbit coupling, which is left out, narrows the band gap by an estimated 0.19 eV, and may move the onsets by as much.", "The onsets share the error of HSE06's gap. In our tests on 44 magnetic insulators of 3d metals, HSE06 missed the measured gap, mostly an edge of absorption, by 0.7 eV on average, and was usually too wide.", "The remaining notes are on the crystal's structure and ground state.", "In our tests on five chlorides and bromides, the gap in r²SCAN with a U was up to 1.5 eV too narrow.", "With spin–orbit coupling a gap in r²SCAN+U+rVV10 is usually too narrow, so it needn't be nearer the real one than the gap without.", "r²SCAN+U+rVV10 can choose the wrong magnetic order, or give one to a crystal that really has none."], "caution": "The crystal's structure or ground state is in some doubt; see the notes after the results.", "values": {"refractive_index_at_long_wavelengths": 1.94, "electronic_permittivity": 3.77, "refractive_index_at_589_nm": 2.01, "refractive_index_at_589_nm_by_polarisation": {"across c": 2.04, "along c": 1.96}, "birefringence_at_long_wavelengths": 0.062, "birefringence_at_589_nm": 0.086, "abbe_number": 16, "onset_of_direct_absorption_at_1_per_μm_eV": 3.27, "onset_above_band_gap_eV": 0.07, "onset_of_direct_absorption_at_10_per_μm_eV": 3.55, "direct_absorption_at_589_nm_per_μm": 0, "efficiency_of_an_ideal_solar_cell_0.5_μm_thick_by_direct_absorption_percent": 2.3}, "structure": {"cell": {"a": 6.481, "c": 8.209}, "sites": [["Cs", "1a", 0, 0, 0], ["Ni", "1d", "1/3", "2/3", 0.5], ["Ir", "1f", "2/3", "1/3", 0.5], ["Br", "6l", 0.3622, 0.0071, 0.3271]], "relaxed_in": "r²SCAN+U+rVV10 (U = 2.4 eV on Ni)", "starting_structure": "a calculated one from the Alexandria database"}, "ground_state": {"method": "r²SCAN+U+rVV10", "program": "dft", "energy_above_hull_meV_per_atom": 63, "magnetic_order": "ferromagnetic", "kind_of_order_is_decided_in_this_method": false}, "notes_on_the_results": {"notes": ["Every transition is moved up by 1.11 eV, which makes the least direct gap 3.27 eV, as in HSE06. The band gap in HSE06 is 3.20 eV, and without a phonon or the flip of a spin nothing is absorbed between the two.", "The transition across r²SCAN+U+rVV10's least direct gap, at M, is weak: its Kane energy 2|p|²/m is 0.06 eV, as a mean over polarisations (0.07 across c and 0.05 along c). That is summed over the 2 transitions within about 0.03 eV of the lowest. The first transition at that point whose mean Kane energy is 1 eV or more lies 2.10 eV higher.", "Up to 10 eV, the mean ε₂, smoothed by 0.1 eV, has peaks of 1.7 at 3.7 eV, 4.7 at 5.5 eV, 3.9 at 6.5 eV and 3.8 at 9.1 eV.", "The remaining notes are on the crystal's structure and ground state.", "The magnetic order is undecided, since the lowest states are too close to rank with confidence."]}, "run_times": {"this_property": ["HSE06 single point with band energies (9 atoms, 24 k-points, bands at 1 k-point, spin-polarised): 43 s on 16 vCPUs (Intel Xeon).", "r²SCAN+U+rVV10 single point with independent-particle optics (9 atoms, 150 k-points, 75-point k-mesh for the optics, 106 bands, k·p interpolation between the k-points, spin-polarised): 2.7 min on 4 vCPUs (Intel Xeon).", "r²SCAN+U+rVV10 single point with independent-particle optics (9 atoms, 150 k-points, 1 k-point for the optics, 29 empty bands, spin-polarised): 48 s on 16 vCPUs (Intel Xeon).", "Together these used 35 vCPU-minutes."]}}